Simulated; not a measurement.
{"property": "hyperfine couplings of a paramagnetic defect, as ESR and ENDOR would see them", "host": "β-Si₃N₄", "formula": "Si3N4", "defect": "Hg on a site of Si", "symbol": "Hg_Si", "charge": -3, "spin_S": "1/2", "method": "Every coupling is calculated by DFT, and not measured, in the plane-wave PAW program VASP 6.6.1 (a patched build), with the tensors as in Szász, Hornos, Marsman and Gali (Phys. Rev. B 88, 075202). Each is under its method's name: the screened hybrid HSE06; DD-PBE0, an unscreened hybrid with a share of 1/ε∞ = 0.248 of exact exchange (with ε∞ from r²SCAN in our DFT code); the meta-GGA r²SCAN; or the GGA PBEsol. With less exact exchange a trapped carrier tends to spread further. The cell has 168 sites, on r²SCAN's lattice from our DFT code, with the Γ point alone, a cutoff of 400 eV and the PAW files Hg, N and Si_GW. The starting structure and the spin came from an earlier search over sites, shapes and spins, in r²SCAN and HSE06 in our DFT code. HSE06 relaxed it at that spin, aiming at forces under 0.05 eV/Å. Each method was then made self-consistent at that one structure and spin, from HSE06's orbitals. The contact term includes VASP's perturbative term for the core's polarisation at N, which VASP finds with a GGA's potential in every method. It leaves out the frozen core's polarisation at Hg and Si. The calculation is scalar-relativistic, with no spin–orbit coupling, and so has no g shift and no orbital term. It has no vibrations either. Nuclear spins, moments and abundances are from EasySpin's table, after Stone (IAEA INDC(NDS)-0658 and 0650).", "lab_check": "For nuclei other than transition-metal guests' own, the method passed its check against 73 measured couplings of 45 centres: HSE06's median error in a coupling's size was 7%, with 65 within 30%. DD-PBE0's was 7%, r²SCAN's 10% and PBEsol's 19%. HSE06's median error in 16 measured quadrupole couplings' sizes was 8%, and 58 of 71 centres had the point group of their source's model. Signs weren't checked, and many of the measured values were read from abstracts or from others' tables. Another 8 measured centres have no finished calculation.", "known_error": "In tests in HSE06 on a few centres, the largest coupling of the atom with the most spin changed by up to 7% in a cell twice as large (5 centres, in SiC, AlN, Si₃N₄ and HfO₂), by up to 3% with a higher cutoff and finer grids (9 centres), and by under 1% when relaxed further (10). In the first two of those tests, weaker couplings changed by up to 11% and 6%. All of those were at the Γ point. For five more centres in smaller cells of InGaZnO₄, In₂O₃ and ZnO, three of them at a mean-value point, the higher cutoff and finer grids changed none by over 4%. In narrower gaps the spin reaches further, and the errors are larger: for Se⁺ in Si, in PBEsol, 512 sites on a mesh changed the nearest Si's coupling by about 20%, and a weaker one by over a factor of two. Each PAW file was tested on a few small radicals or free ions, against all-electron X2C in PySCF in the same functional, with the coupling's operator by our own code. Each isotope below has VASP's error in a for the worst test with s-like spin, and for the worst with pure p or d spin, whose a comes from polarisation alone, where there was such a test. Those errors are percentages of the all-electron HSE06 value, and a positive one lies on the side away from zero. With p or d spin, much of r²SCAN's and PBEsol's difference from HSE06 in a is this error in the core's treatment, so b and the atoms' spins compare the functionals more fairly. The field gradients weren't tested in that way. Quadrupole couplings of B, Zn, Ga, Ge and In may be somewhat off. Searching 47 defects again, with three times the random moves, found a state that was over 0.1 eV lower at 5 of their 154 stable charges (3%), all in oxides.", "definitions": "Couplings are for H = S·A·I, with the state's whole spin S, and include the sign of the isotope's magnetic moment. The isotropic part a is the contact term. The axial part b is half of the dipolar principal value of largest size, so an axial tensor has a + 2b along its axis and a − b across it. At g = 2, 28.0 MHz splits a line by 1 mT. Vzz is the electric field gradient's principal value of largest size, and η is |Vxx − Vyy|/|Vzz|. In the methods other than HSE06, b and Vzz are from the principal values whose axes lie nearest to HSE06's. An atom's spin is the net spin, in electrons, of all the space that is nearer to it than to any other atom, so a vacancy's is shared among its neighbours. The parts by angular momentum are those within its PAW sphere, which misses much of a diffuse orbital and can take in some of a neighbour's. Places are in Å from the defect's middle. They and the axes are in the Cartesian frame of the primitive cell below. A small v is a vacancy.", "notes": ["In the search this charge was never the lowest, at any Fermi level in the gap, so it would be seen only out of equilibrium, as after light or irradiation."], "structure_in_HSE06": {"in_words": "One Hg lies between the sites, with 4 N at 2.21 to 2.61 Å. A 4-fold site of Si is empty, 1.95 Å from the Hg.", "atoms_as_element_x_y_z_spin": ["Hg 0.81 0.54 0.00 0.46", "N -2.51 -1.26 0.00 0.00", "N 0.15 -1.13 1.61 0.04", "N 0.15 -1.13 -1.62 0.04", "N -1.24 1.40 0.00 0.14"]}, "spin_on_all_atoms_by_element": {"HSE06": {"Hg": 0.46, "N": 0.5, "Si": 0.05}, "DD-PBE0": {"Hg": 0.46, "N": 0.5, "Si": 0.05}, "r²SCAN": {"Hg": 0.45, "N": 0.52, "Si": 0.04}, "PBEsol": {"Hg": 0.41, "N": 0.52, "Si": 0.07}}, "isotopes": {"¹⁹⁹Hg": {"I": "1/2", "γ/2π_MHz/T": 7.712, "natural_abundance_percent": 16.87, "tests_on_radicals": {"with s-like spin": {"all_electron_a_in_HSE06_MHz": 6331, "VASP's_error_percent": {"HSE06": 7, "r²SCAN": 8, "PBEsol": 13}}, "VASP's_error_in_b_in_HSE06_percent": 9}}, "¹⁴N": {"I": "1", "γ/2π_MHz/T": 3.078, "Q_barn": 0.02044, "natural_abundance_percent": 99.632, "tests_on_radicals": {"with s-like spin": {"all_electron_a_in_HSE06_MHz": 127, "VASP's_error_percent": {"HSE06": 2, "r²SCAN": 13, "PBEsol": 5}}, "with pure p spin": {"all_electron_a_in_HSE06_MHz": 26.2, "VASP's_error_percent": {"HSE06": 6, "r²SCAN": 67, "PBEsol": 22}}, "VASP's_error_in_b_in_HSE06_percent": 3}}, "²⁹Si": {"I": "1/2", "γ/2π_MHz/T": -8.465, "natural_abundance_percent": 4.6832, "tests_on_radicals": {"with s-like spin": {"all_electron_a_in_HSE06_MHz": -416, "VASP's_error_percent": {"HSE06": 1, "r²SCAN": -5, "PBEsol": 2}}, "with pure p spin": {"all_electron_a_in_HSE06_MHz": -145, "VASP's_error_percent": {"HSE06": 3, "r²SCAN": -15, "PBEsol": 8}}, "VASP's_error_in_b_in_HSE06_percent": -1}}}, "about_the_shells": "No symmetry was imposed on the runs. The approximate point group has those of the crystal's operations that keep the nearby atoms within 0.07 Å (0.2 Å in a flexible network, if its bonds match), and the main spins and their couplings within 15%, in HSE06 or on a mesh if one was run. Spins and tensors are averaged over it, since the supercell and its k-point often have less symmetry than the defect. Where they split like nuclei by more than that, the group found is too low. A shell is the nuclei of one element that lie about as far from the defect's middle and whose principal values match within about 5% of the largest, by symmetry or by chance. Its values are their mean, and its place, neighbours and axis are those of one of them. Only the defect's own atoms, those with the most spin and the most strongly coupled are given, and none that lies nearly as close to the defect's image in the next cell. The values are for one frozen structure, whose spin can be gathered on fewer atoms than ESR finds. A real centre that hops or tunnels between like distortions shows their average, and one on another of the host's sites may differ.", "approximate_point_group": "Cs", "shells": [{"nucleus": "¹⁹⁹Hg", "count": 1, "role": "the defect's own and the one with the most spin in HSE06", "place_Å": "0.81 0.54 0.00", "neighbours": "3 N at 2.21 to 2.42 Å", "spin_on_each_atom": {"HSE06": 0.457, "DD-PBE0": 0.457, "r²SCAN": 0.445, "PBEsol": 0.411}, "spin_in_its_sphere_in_HSE06": {"s": 0.262, "p": 0.064, "d": 0.002}, "isotropic_a_MHz": {"HSE06": 20152, "DD-PBE0": 20089, "r²SCAN": 20493, "PBEsol": 18795}, "axial_b_MHz": {"HSE06": 131, "DD-PBE0": 131, "r²SCAN": 128, "PBEsol": 115}, "principal_values_in_HSE06_MHz": [20414, 20030, 20013], "axis_of_b_in_HSE06": "0.90 0.44 0.00"}, {"nucleus": "¹⁴N", "count": 1, "place_Å": "-1.24 1.40 0.00", "from_the_nearest_atom_with_the_most_spin_Å": 2.21, "neighbours": "2 Si at 1.65 Å and 1 Hg at 2.21 Å", "spin_on_each_atom": {"HSE06": 0.143, "DD-PBE0": 0.143, "r²SCAN": 0.154, "PBEsol": 0.148}, "spin_in_its_sphere_in_HSE06": {"s": 0.009, "p": 0.102}, "isotropic_a_MHz": {"HSE06": 20.2, "DD-PBE0": 20.1, "r²SCAN": 23.5, "PBEsol": 17.9}, "core's_part_of_a_in_HSE06_MHz": -7.7, "axial_b_MHz": {"HSE06": 7.78, "DD-PBE0": 7.78, "r²SCAN": 8.38, "PBEsol": 7.69}, "principal_values_in_HSE06_MHz": [35.7, 12.5, 12.3], "axis_of_b_in_HSE06": "0.94 -0.35 0.00", "quadrupole_coupling_eQVzz/h_MHz": {"HSE06": -1.42, "DD-PBE0": -1.42, "r²SCAN": -1.41, "PBEsol": -1.37}, "η_in_HSE06": 0.03}, {"nucleus": "¹⁴N", "count": 1, "place_Å": "2.54 -1.40 0.00", "from_the_nearest_atom_with_the_most_spin_Å": 2.61, "neighbours": "3 Si at 1.74 to 1.79 Å", "spin_on_each_atom": {"HSE06": 0.086, "DD-PBE0": 0.086, "r²SCAN": 0.089, "PBEsol": 0.089}, "spin_in_its_sphere_in_HSE06": {"s": 0.004, "p": 0.054}, "isotropic_a_MHz": {"HSE06": 9.18, "DD-PBE0": 9.15, "r²SCAN": 11.2, "PBEsol": 7.11}, "core's_part_of_a_in_HSE06_MHz": -4.36, "axial_b_MHz": {"HSE06": 4.47, "DD-PBE0": 4.48, "r²SCAN": 4.74, "PBEsol": 4.43}, "principal_values_in_HSE06_MHz": [18.1, 4.72, 4.71], "axis_of_b_in_HSE06": "-0.47 0.88 0.00", "quadrupole_coupling_eQVzz/h_MHz": {"HSE06": -2.02, "DD-PBE0": -2.03, "r²SCAN": -2.02, "PBEsol": -1.82}, "η_in_HSE06": 0.21}, {"nucleus": "¹⁴N", "count": 1, "place_Å": "2.79 2.99 0.00", "from_the_nearest_atom_with_the_most_spin_Å": 3.15, "neighbours": "3 Si at 1.74 to 1.76 Å", "spin_on_each_atom": {"HSE06": 0.052, "DD-PBE0": 0.052, "r²SCAN": 0.05, "PBEsol": 0.049}, "spin_in_its_sphere_in_HSE06": {"s": 0.002, "p": 0.024}, "isotropic_a_MHz": {"HSE06": 6.32, "DD-PBE0": 6.33, "r²SCAN": 6.9, "PBEsol": 4.74}, "core's_part_of_a_in_HSE06_MHz": -1.88, "axial_b_MHz": {"HSE06": 2.05, "DD-PBE0": 2.07, "r²SCAN": 2.15, "PBEsol": 1.93}, "principal_values_in_HSE06_MHz": [10.4, 4.29, 4.24], "axis_of_b_in_HSE06": "0.56 0.83 0.00", "quadrupole_coupling_eQVzz/h_MHz": {"HSE06": -2.5, "DD-PBE0": -2.51, "r²SCAN": -2.47, "PBEsol": -2.3}, "η_in_HSE06": 0.02}, {"nucleus": "¹⁴N", "count": 2, "place_Å": "0.15 -1.13 -1.62", "from_the_nearest_atom_with_the_most_spin_Å": 2.42, "neighbours": "2 Si at 1.64 Å and 1 Hg at 2.42 Å", "spin_on_each_atom": {"HSE06": 0.035, "DD-PBE0": 0.035, "r²SCAN": 0.037, "PBEsol": 0.039}, "spin_in_its_sphere_in_HSE06": {"s": 0.002, "p": 0.023}, "isotropic_a_MHz": {"HSE06": 4.6, "DD-PBE0": 4.61, "r²SCAN": 4.97, "PBEsol": 4.09}, "core's_part_of_a_in_HSE06_MHz": -1.71, "axial_b_MHz": {"HSE06": 1.89, "DD-PBE0": 1.9, "r²SCAN": 2.02, "PBEsol": 1.94}, "principal_values_in_HSE06_MHz": [8.38, 2.75, 2.67], "axis_of_b_in_HSE06": "0.37 0.87 0.33", "quadrupole_coupling_eQVzz/h_MHz": {"HSE06": -1.66, "DD-PBE0": -1.66, "r²SCAN": -1.61, "PBEsol": -1.58}, "η_in_HSE06": 0.45}, {"nucleus": "²⁹Si", "count": 2, "place_Å": "-1.10 2.18 1.45", "from_the_nearest_atom_with_the_most_spin_Å": 2.9, "neighbours": "4 N at 1.65 to 1.77 Å", "spin_on_each_atom": {"HSE06": -0.001, "DD-PBE0": -0.001, "r²SCAN": -0.001, "PBEsol": 0.002}, "spin_in_its_sphere_in_HSE06": {"s": -0.001, "p": -0.001}, "isotropic_a_MHz": {"HSE06": 4.67, "DD-PBE0": 4.65, "r²SCAN": 5.54, "PBEsol": 4.33}, "axial_b_MHz": {"HSE06": -0.51, "DD-PBE0": -0.51, "r²SCAN": -0.55, "PBEsol": -0.59}, "principal_values_in_HSE06_MHz": [5.53, 4.83, 3.66], "axis_of_b_in_HSE06": "0.99 0.14 -0.03"}, {"nucleus": "¹⁴N", "count": 2, "place_Å": "3.80 0.76 1.45", "from_the_nearest_atom_with_the_most_spin_Å": 3.33, "neighbours": "3 Si at 1.74 to 1.75 Å", "spin_on_each_atom": {"HSE06": 0.028, "DD-PBE0": 0.029, "r²SCAN": 0.028, "PBEsol": 0.027}, "spin_in_its_sphere_in_HSE06": {"s": 0.001, "p": 0.01}, "isotropic_a_MHz": {"HSE06": 3.53, "DD-PBE0": 3.54, "r²SCAN": 3.96, "PBEsol": 3.11}, "core's_part_of_a_in_HSE06_MHz": -0.77, "axial_b_MHz": {"HSE06": 0.94, "DD-PBE0": 0.95, "r²SCAN": 1.04, "PBEsol": 0.87}, "principal_values_in_HSE06_MHz": [5.42, 2.6, 2.56], "axis_of_b_in_HSE06": "0.97 0.05 0.25", "quadrupole_coupling_eQVzz/h_MHz": {"HSE06": -2.44, "DD-PBE0": -2.45, "r²SCAN": -2.4, "PBEsol": -2.26}, "η_in_HSE06": 0.05}, {"nucleus": "¹⁴N", "count": 2, "place_Å": "0.34 3.22 1.48", "from_the_nearest_atom_with_the_most_spin_Å": 3.09, "neighbours": "3 Si at 1.72 to 1.77 Å", "spin_on_each_atom": {"HSE06": 0.022, "DD-PBE0": 0.022, "r²SCAN": 0.021, "PBEsol": 0.021}, "spin_in_its_sphere_in_HSE06": {"s": 0.001, "p": 0.009}, "isotropic_a_MHz": {"HSE06": 2.68, "DD-PBE0": 2.69, "r²SCAN": 2.93, "PBEsol": 2.45}, "core's_part_of_a_in_HSE06_MHz": -0.71, "axial_b_MHz": {"HSE06": 0.88, "DD-PBE0": 0.88, "r²SCAN": 0.93, "PBEsol": 0.83}, "principal_values_in_HSE06_MHz": [4.43, 1.84, 1.77], "axis_of_b_in_HSE06": "-0.49 0.82 0.30", "quadrupole_coupling_eQVzz/h_MHz": {"HSE06": -2.32, "DD-PBE0": -2.33, "r²SCAN": -2.29, "PBEsol": -2.16}, "η_in_HSE06": 0.18}], "agreement_between_methods": {"about": "Each is against HSE06. The overlap is 1 − Σ|s − s′|/Σ(|s| + |s′|) over all atoms, and is 1 where their spins are the same. The counts and the mean are over the shells above that have a principal value of 5 MHz or more in HSE06, and the mean is of the changes' sizes, in the principal value whose axis lies nearest to that of HSE06's largest. DD-PBE0 has nearly HSE06's share of exact exchange in this host, so their agreement is little test.", "DD-PBE0": {"overlap_of_the_atoms'_spins": 1.0, "shells_with_the_same_sign_of_a": "7 of 7", "same_strongest_shell": true, "mean_change_in_the_largest_principal_value_percent": 0}, "r²SCAN": {"overlap_of_the_atoms'_spins": 0.97, "shells_with_the_same_sign_of_a": "7 of 7", "same_strongest_shell": true, "mean_change_in_the_largest_principal_value_percent": 10}, "PBEsol": {"overlap_of_the_atoms'_spins": 0.95, "shells_with_the_same_sign_of_a": "7 of 7", "same_strongest_shell": true, "mean_change_in_the_largest_principal_value_percent": 9}}, "host_crystal": {"space_group": "P6_3/m", "primitive_cell_Å": ["0.0000 0.0000 -2.9061", "3.8027 -6.5865 0.0000", "-7.6055 0.0000 0.0000"], "supercell_matrix": [[0, 2, 1], [0, 1, -1], [-4, -1, 0]], "nearest_image_Å": 13.2}, "run_times": ["a rough start in PBEsol or PBEsol+U, an HSE06 relaxation, and the couplings in HSE06 and then in the three other methods, in VASP (168 atoms): 4,314 s on 16 vCPUs (AMD EPYC)."]}